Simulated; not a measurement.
{"formula": "Sc8AsP3Te3", "space_group": "R-3m", "property": "Bader charges", "method": {"name": "r²SCAN, with Bader's analysis of the density", "program": "our DFT code", "known_error": "In our tests on over 100 crystals, our DFT code's and VASP's mean charges of an element differed by 0.01 e in the median, and by about 0.3 e at most, in perchlorates, where our DFT code's match a calculation with all the electrons."}, "notes": ["Sites are numbered by element in the order of the structure's list, and are given only where an element's atoms differ by 0.05 e or more.", "A Bader charge is not an oxidation state: in a salt it's usually smaller, and in an alloy it also counts how the atoms share the space.", "Our own script averages the atoms' charges, and gives any maximum of the density on a bond between two like atoms of a non-metal or metalloid to those atoms.", "Electrons between the atoms, as in an electride, count as an atom's unless the density has a maximum there.", "The values leave out spin–orbit coupling."], "structure": {"cell": {"a": 7.743, "c": 19.757}, "sites": [["Sc", "6c", 0, 0, 0.2656], ["Sc", "18h", 0.1621, 0.8379, 0.5953], ["As", "3a", 0, 0, 0], ["P", "9e", 0.5, 0, 0], ["Te", "9d", 0.5, 0, 0.5]], "relaxed_in": "r²SCAN", "starting_structure": "a calculated one from the Alexandria database"}, "values": {"mean_charges_e": {"Sc": 1.53, "As": -1.8, "P": -2.08, "Te": -1.4}, "charges_of_unlike_sites_e": {"Sc1": 1.63, "Sc2": 1.5}, "mean_basin_volumes_Å3": {"Sc": 13.5, "As": 29.8, "P": 30.2, "Te": 37.8}}, "ground_state": {"method": "r²SCAN", "program": "our DFT code", "energy_above_hull_meV_per_atom": 82, "magnetic_order": "none"}, "run_times": {"this_property": ["Our DFT code, r²SCAN single point with Bader charges (15 atoms, 320 k-points): 22 s on 16 vCPUs (Intel Xeon)."]}}